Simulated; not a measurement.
{"formula": "Ni5Cu2Sb", "space_group": "I4/mmm", "property": "orbital make-up of the electronic states", "method": {"name": "r²SCAN, with Löwdin's projections of the states", "program": "our DFT code", "known_error": "In our tests on 61 crystals, our DFT code and VASP agreed within 0.05 eV on a centre and 1 point on a share nine times in ten, but another choice of orbitals often changes a share by 10 to 60% of itself, and typically moves a centre by 0.1 eV, or by 0.3 for an early metal's d and 0.7 for a metal's p."}, "notes": ["Our DFT code projects the states on free atoms' orbitals, made orthogonal by Löwdin's method, and our own script averages over energy, so counts and shares are approximate.", "A shell's centre is the mean energy of the middle 80% of its filled states, over all its element's atoms, and its marks are the means around their 10% and 90% points. Its count includes its share of the bonds, so a formally empty shell has one too.", "Energies are from the Fermi level, and states are counted down to −12 eV, or −17 for Sb 5s and Sb 5p. A shell may have gaps between its marks, so its centre is a mean and needn't be a level. Weight in a distant band can pull a mark far out, and the centre too.", "Densities of states are of both spins, and are converged to about 5%, except beside narrow peaks and in dips. Those at the Fermi level are averaged over about 0.1 eV, so beside a steep edge they take in its tail.", "The rest of the states lies in shells that aren't named, such as most elements' outer s, or in no orbital, as between the atoms. Most metals' empty p shells aren't projected on, so their neighbours' counts and shares take in part of that weight.", "These states are calculated without spin–orbit coupling, which would split Sb 5p."], "structure": {"cell": {"a": 3.718, "c": 13.535}, "sites": [["Ni", "2a", 0, 0, 0], ["Ni", "8g", 0, 0.5, 0.1307], ["Cu", "4e", 0, 0, 0.2484], ["Sb", "2b", 0, 0, 0.5]], "relaxed_in": "r²SCAN", "starting_structure": "a calculated one from the Alexandria database"}, "values": {"filled_shells": {"Ni 3d": {"electrons_per_atom": 9.0, "centre_eV": -1.77, "lower_mark_eV": -3.8, "upper_mark_eV": -0.6}, "Cu 3d": {"electrons_per_atom": 9.7, "centre_eV": -2.92, "lower_mark_eV": -4.2, "upper_mark_eV": -1.2}, "Sb 5s": {"electrons_per_atom": 1.6, "centre_eV": -11.09, "lower_mark_eV": -12.6, "upper_mark_eV": -4.9}, "Sb 5p": {"electrons_per_atom": 3.6, "centre_eV": -5.42, "lower_mark_eV": -7.5, "upper_mark_eV": -2.6}}, "states_at_the_fermi_level_per_eV_per_atom": 0.63, "mean_states_per_eV_per_atom_in_ranges_from_the_fermi_level": {"−1.5 to 0 eV": 2.15, "−0.3 to 0 eV": 0.88, "0 to 0.3 eV": 0.57, "0 to 1.5 eV": 0.42}, "shares_at_the_fermi_level_percent": {"Ni 3d": 74, "Cu 3d": 7, "Sb 5p": 7, "the rest": 11}, "states_at_the_fermi_level_per_eV_per_atom_of_its_element": {"Ni 3d": 0.75, "Cu 3d": 0.19, "Sb 5s": 0.023, "Sb 5p": 0.36}}, "ground_state": {"method": "r²SCAN", "program": "our DFT code", "energy_above_hull_meV_per_atom": 41, "magnetic_order": "none"}, "notes_on_the_results": {"notes": ["Within 1.5 eV of the Fermi level the density of states, per eV and atom and averaged over about 0.1 eV, is highest (3.23) at −1.00 eV. It stays above half of that from −2.03 to −0.58 eV, which reaches beyond those 1.5 eV. Within 1.5 eV of the Fermi level it is lowest (0.32) at the upper end of that range."]}, "run_times": {"this_property": ["Our DFT code, r²SCAN single point with density of states (8 atoms, 10×10×10 k-mesh, 18×18×18 k-mesh for the density of states): 22 s on 16 vCPUs (AMD EPYC)."]}}